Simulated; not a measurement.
{"formula": "Na2LiHgF6", "space_group": "P1", "property": "Bader charges", "method": {"name": "r²SCAN, with Bader's analysis of the density", "program": "our DFT code", "known_error": "In our tests on over 100 crystals, our DFT code's and VASP's mean charges of an element differed by 0.01 e in the median, and by about 0.3 e at most, in perchlorates, where our DFT code's match a calculation with all the electrons."}, "notes": ["Sites are numbered by element in the order of the structure's list, and are given only where an element's atoms differ by 0.05 e or more.", "A Bader charge is not an oxidation state: in a salt it's usually smaller, and in an alloy it also counts how the atoms share the space.", "Our own script averages the atoms' charges, and gives any maximum of the density on a bond between two like atoms of a non-metal or metalloid to those atoms.", "The values leave out spin–orbit coupling.", "The remaining notes are on the crystal's structure and ground state.", "r²SCAN can choose the wrong magnetic order, or give one to a crystal that really has none."], "caution": "The crystal's structure or ground state is in some doubt; see the notes after the results.", "values": {"mean_charges_e": {"Na": 0.91, "Li": 0.92, "Hg": 1.57, "F": -0.72}, "charges_of_unlike_sites_e": {"F1": -0.81, "F2": -0.83, "F3": -0.66, "F4": -0.68, "F5": -0.66, "F6": -0.67}, "mean_basin_volumes_Å3": {"Na": 8.4, "Li": 3.1, "Hg": 16.1, "F": 15.7}}, "structure": {"cell": {"a": 5.549, "b": 5.577, "c": 5.734, "alpha": 61.19, "beta": 62.66, "gamma": 61.43}, "sites": [["Na", "1a", 0, 0, 0], ["Na", "1a", 0.4715, 0.4947, 0.5068], ["Li", "1a", 0.2031, 0.2061, 0.3564], ["Hg", "1a", 0.703, 0.7023, 0.8666], ["F", "1a", 0.0832, 0.3949, 0.6246], ["F", "1a", 0.309, 0.9379, 0.1838], ["F", "1a", 0.425, 0.8318, 0.6469], ["F", "1a", 0.5704, 0.3348, 0.1385], ["F", "1a", 0.8209, 0.0747, 0.6495], ["F", "1a", 0.9323, 0.5711, 0.1397]], "relaxed_in": "r²SCAN", "starting_structure": "a calculated one from the Alexandria database"}, "ground_state": {"method": "r²SCAN", "program": "our DFT code", "energy_above_hull_meV_per_atom": 64, "magnetic_order": "ferromagnetic", "kind_of_order_is_decided_in_this_method": false}, "notes_on_the_results": {"notes": ["The remaining notes are on the crystal's structure and ground state.", "The crystal's relaxation began in space group R3 with 10 atoms in the primitive cell, and didn't keep that symmetry.", "The magnetic order is undecided, since the lowest states are too close to rank with confidence.", "The gap depends on the order: in r²SCAN and on the same k-points, another state, with opposed spins and no net moment, has a gap that is 0.08 eV wider.", "In r²SCAN, a gap as narrow as this crystal's is often half the real one, or less."]}, "run_times": {"this_property": ["Our DFT code, r²SCAN single point with Bader charges (20 atoms, 512 k-points, spin-polarised): 4.2 min on 16 vCPUs (Intel Xeon)."]}}